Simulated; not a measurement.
{"formula": "ZnIn2F4", "space_group": "P2_1/m", "property": "Bader charges", "method": {"name": "r²SCAN+rVV10, with Bader's analysis of the density", "program": "our DFT code", "known_error": "In our tests on over 100 crystals, our DFT code's and VASP's mean charges of an element differed by 0.01 e in the median, and by about 0.3 e at most, in perchlorates, where our DFT code's match a calculation with all the electrons."}, "notes": ["A Bader charge is not an oxidation state: in a salt it's usually smaller, and in an alloy it also counts how the atoms share the space.", "Our own script averages the atoms' charges, and gives any maximum of the density on a bond between two like atoms of a non-metal or metalloid to those atoms."], "caution": "The crystal's structure or ground state is in some doubt; see the notes after the results.", "values": {"mean_charges_e": {"Zn": 1.44, "In": 0.89, "F": -0.81}, "mean_basin_volumes_Å3": {"Zn": 10.7, "In": 24.5, "F": 13.8}}, "structure": {"cell": {"a": 4.983, "b": 5.566, "c": 8.356, "beta": 96.6}, "sites": [["Zn", "2e", 0.0731, 0.25, 0.1862], ["In", "2e", 0.3888, 0.25, 0.8413], ["In", "2e", 0.6832, 0.25, 0.4948], ["F", "2e", 0.4591, 0.25, 0.22], ["F", "2e", 0.969, 0.25, 0.9643], ["F", "4f", 0.0543, 0.5117, 0.6674]], "relaxed_in": "r²SCAN+rVV10", "starting_structure": "a calculated one from the Alexandria database"}, "ground_state": {"method": "r²SCAN+rVV10", "program": "our DFT code", "energy_above_hull_meV_per_atom": 119, "magnetic_order": "none"}, "notes_on_the_results": {"notes": ["The remaining notes are on the crystal's structure and ground state.", "The crystal's strongest bonds, judged by their lengths, formed layers before its relaxation, and now form a three-dimensional network.", "At its size, the gap in r²SCAN+rVV10 is typically 20 to 40% too narrow, by our tests, and can be under half the real one."]}, "run_times": {"this_property": ["Our DFT code, r²SCAN+rVV10 single point with Bader charges (14 atoms, 180 k-points): 11 s on 16 vCPUs (AMD EPYC)."]}}